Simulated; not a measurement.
{"formula": "DyPN2", "space_group": "Pmmn", "property": "electric field gradients and quadrupole couplings", "method": {"name": "r²SCAN", "program": "our DFT code", "known_error": "In our tests on 74 crystals, 83 quadrupole couplings of various elements lay typically 10% from the measured ones, and within 25% four times in five, though small ones can be far off."}, "notes": ["The gradients are for atoms at rest. Vzz is the tensor's principal value of largest size. A coupling is the size of eQVzz/h, for the isotope's tabulated quadrupole moment Q (Stone, IAEA, INDC(NDS)-0833, 2021).", "Any hyperfine field from the 4f moments of Dy is left out.", "The remaining notes are on the crystal's structure and ground state.", "Dy is calculated as trivalent, with its 4f electrons held in the core, so their moment and levels are left out. Its PAW file is pslibrary's, regenerated with an added f projector that was set by agreement with VASP."], "caution": "Some of these results are doubtful; see the notes after them.", "values": {"sites": {"Dy": {"Vzz_1e21_V_per_m2": null}, "P": {"Vzz_1e21_V_per_m2": 14.7, "asymmetry": 0.63}, "N": {"Vzz_1e21_V_per_m2": -3.47, "asymmetry": 0.81, "Vzz_axis": "at 90° to its shortest bond (to P)", "isotope": "14N", "quadrupole_coupling_size_MHz": 1.71, "highest_NQR_line_MHz": 1.63}}}, "structure": {"origin_choice": 2, "cell": {"a": 3.589, "b": 5.684, "c": 6.064}, "sites": [["Dy", "2a", 0.25, 0.25, 0.1471], ["P", "2a", 0.25, 0.25, 0.6535], ["N", "4e", 0.25, 0.0181, 0.8008]], "relaxed_in": "r²SCAN", "starting_structure": "a calculated one from the Alexandria database"}, "ground_state": {"method": "r²SCAN", "program": "our DFT code", "energy_above_hull_meV_per_atom": 259, "magnetic_order_without_4f_moments": "none"}, "notes_on_the_results": {"notes": ["In 10²¹ V/m², Vzz comes out as +14.5 (asymmetry 0.24) at Dy. That isn't given as a value, since the 4f electrons are frozen as a round shell, which leaves out their own gradient.", "By Löwdin's projections, N's p orbital along the axis of Vzz holds 1.56 electrons, and the two across it 1.39 each on average. These counts move charge from anions to cations, so they compare only between sites with like neighbours, and to about 0.03 electron. In our tests an imbalance of under 0.2 electron followed the gradient poorly.", "Where the asymmetry is near 1, Vzz's sign and axis say little.", "The remaining notes are on the crystal's structure and ground state.", "At its size, the gap in r²SCAN is typically 20 to 40% too narrow, by our tests, and can be under half the real one."]}, "run_times": {"this_property": ["Our DFT code, r²SCAN single point with electric field gradients (8 atoms, 320 k-points): 10 s on 4 vCPUs (Intel Xeon).", "Our DFT code, r²SCAN single point (8 atoms, 320 k-points): 16 s on 4 vCPUs (Intel Xeon).", "Together these used 1.7 vCPU-minutes."]}}